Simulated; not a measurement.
{"formula": "MnGeO", "space_group": "Pmn2_1", "property": "electric field gradients and quadrupole couplings", "method": {"name": "r²SCAN", "program": "dft", "known_error": "In our tests on 74 crystals, none a known magnet or with a U, 83 quadrupole couplings lay typically 10% from the measured ones, but small ones can be far off, and in four salts with nearly degenerate d orbitals Fe's Mössbauer splittings were mostly 1.6 to 3 times too large."}, "notes": ["The gradients are for atoms at rest. Vzz is the tensor's principal value of largest size. A coupling is the size of eQVzz/h, for the isotope's tabulated quadrupole moment Q (Stone, IAEA, INDC(NDS)-0833, 2021).", "The gradients are those of the magnetic state, whose order, uneven filling of the orbitals or slight distortion can give a site a gradient or an asymmetry that the structure's symmetry forbids. Where it makes a site's atoms differ, the largest is given. An NQR line leaves out the hyperfine field of that order, which would split it.", "The remaining notes are on the crystal's structure and ground state.", "Without a U, r²SCAN can turn an insulating oxide or halide with moments into a metal.", "r²SCAN can give a metal moments that are too large, or that the real one lacks, and can choose the wrong order.", "r²SCAN's large moments on Mn made several metals' volumes over 5% too large in our tests."], "caution": "Some of these results are doubtful; see the notes after them.", "structure": {"cell": {"a": 3.049, "b": 5.773, "c": 4.716}, "sites": [["Mn", "2a", 0, 0.1835, 0], ["Ge", "2a", 0, 0.6395, 0.0966], ["O", "2a", 0, 0.8648, 0.7953]], "relaxed_in": "r²SCAN", "starting_structure": "a calculated one from the Alexandria database"}, "values": {"sites": {"Mn": {"Vzz_1e21_V_per_m2": -1.24, "asymmetry": 0.51, "Vzz_axis": "at 48° to its shortest bond (to O)", "isotope": "55Mn", "quadrupole_coupling_size_MHz": 9.88, "highest_NQR_line_MHz": 2.83}, "Ge": {"Vzz_1e21_V_per_m2": -15.6, "asymmetry": 0.37, "isotope": "73Ge", "quadrupole_coupling_size_MHz": 73.9, "highest_NQR_line_MHz": 12.2}, "O": {"Vzz_1e21_V_per_m2": 4.49, "asymmetry": 0.71, "isotope": "17O", "quadrupole_coupling_size_MHz": 2.78, "highest_NQR_line_MHz": 0.771}}}, "ground_state": {"method": "r²SCAN", "program": "dft", "energy_above_hull_meV_per_atom": 278, "magnetic_order": "ferromagnetic", "kind_of_order_is_decided_in_this_method": false}, "notes_on_the_results": {"notes": ["By Löwdin's projections, Mn's d orbitals hold 5.35 electrons, and dxy + dx²−y² − (dxz + dyz)/2 − dz² is +0.01, with z along the axis of Vzz. These counts move charge from anions to cations, so they compare only between sites with like neighbours, and to about 0.03 electron. A positive imbalance makes Vzz more positive, but uneven p orbitals, which aren't counted, often outweigh it.", "At Ge and O, a coarser mesh of k-points may change the gradient by up to a quarter, or by 0.04 × 10²¹ V/m² where it is small.", "The remaining notes are on the crystal's structure and ground state.", "The crystal's relaxation began in space group Cmc2_1 with 6 atoms in the primitive cell, and didn't keep that symmetry.", "The magnetic order is undecided, since an order that lay near or below parallel spins in rougher runs has no final run on this structure."]}, "run_times": {"this_property": ["r²SCAN single point with electric field gradients, 2 runs (12 atoms, spin-polarised): 4.3 min (560 k-points) and 8.2 min (1,296 k-points) on 16 vCPUs (Intel Xeon).", "r²SCAN single point (12 atoms, 648 k-points, spin-polarised): 4.6 min on 16 vCPUs (Intel Xeon).", "Together these used 4.6 vCPU-hours."]}}